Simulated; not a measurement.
{"formula": "Fe2OsCl8", "space_group": "P1", "property": "electric field gradients and quadrupole couplings", "method": {"name": "r²SCAN+U+rVV10 (U = 2.5 eV on Fe)", "program": "dft", "known_error": "In our tests on 74 crystals, none a known magnet or with a U, 83 quadrupole couplings lay typically 10% from the measured ones, but small ones can be far off, and in four salts with nearly degenerate d orbitals Fe's Mössbauer splittings were mostly 1.6 to 3 times too large."}, "notes": ["The gradients are for atoms at rest. Vzz is the tensor's principal value of largest size. A coupling is the size of eQVzz/h, for the isotope's tabulated quadrupole moment Q (Stone, IAEA, INDC(NDS)-0833, 2021). A site's number counts its element's sites in the structure's order. The gradients are calculated with harder PAW data than usual, which can change the gradients at elements other than Os by about a tenth.", "Spin–orbit coupling is left out, which can move the gradients at and beside Os. In our tests it moved some heavy elements' by next to nothing, and Bi's in Bi₂Se₃ by over half.", "The gradients are those of the magnetic state, whose order, uneven filling of the orbitals or slight distortion can give a site a gradient or an asymmetry that the structure's symmetry forbids. Where it makes a site's atoms differ, the largest is given. An NQR line leaves out the hyperfine field of that order, which would split it.", "The remaining notes are on the crystal's structure and ground state.", "The crystal's structure is within 0.1 Å of space group P-1.", "The magnetic orders were compared without spin–orbit coupling, which is strong on Os, and can change which is lowest.", "r²SCAN+U+rVV10 can choose the wrong magnetic order, or give one to a crystal that really has none."], "caution": "The crystal's structure or ground state is in some doubt; see the notes after the results.", "values": {"sites": {"Fe1": {"Vzz_1e21_V_per_m2": 18.8, "asymmetry": 0.14}, "Fe2": {"Vzz_1e21_V_per_m2": 19.1, "asymmetry": 0.09}, "Cl1": {"Vzz_1e21_V_per_m2": -8.58, "asymmetry": 0.21, "isotope": "35Cl", "quadrupole_coupling_size_MHz": 17.0, "highest_NQR_line_MHz": 8.54}, "Cl2": {"Vzz_1e21_V_per_m2": 13.2, "asymmetry": 0.26, "isotope": "35Cl", "quadrupole_coupling_size_MHz": 26.0, "highest_NQR_line_MHz": 13.2}, "Cl3": {"Vzz_1e21_V_per_m2": 16.0, "asymmetry": 0.42, "isotope": "35Cl", "quadrupole_coupling_size_MHz": 31.6, "highest_NQR_line_MHz": 16.2}, "Cl4": {"Vzz_1e21_V_per_m2": 14.9, "asymmetry": 0.67, "isotope": "35Cl", "quadrupole_coupling_size_MHz": 29.4, "highest_NQR_line_MHz": 15.8}, "Cl5": {"Vzz_1e21_V_per_m2": 14.8, "asymmetry": 0.76, "isotope": "35Cl", "quadrupole_coupling_size_MHz": 29.2, "highest_NQR_line_MHz": 16.0}, "Cl6": {"Vzz_1e21_V_per_m2": 16.0, "asymmetry": 0.46, "isotope": "35Cl", "quadrupole_coupling_size_MHz": 31.7, "highest_NQR_line_MHz": 16.4}, "Cl7": {"Vzz_1e21_V_per_m2": 13.8, "asymmetry": 0.31, "isotope": "35Cl", "quadrupole_coupling_size_MHz": 27.3, "highest_NQR_line_MHz": 13.9}, "Cl8": {"Vzz_1e21_V_per_m2": -8.95, "asymmetry": 0.12, "isotope": "35Cl", "quadrupole_coupling_size_MHz": 17.7, "highest_NQR_line_MHz": 8.86}}}, "structure": {"cell": {"a": 6.155, "b": 6.726, "c": 6.836, "alpha": 116.51, "beta": 91.08, "gamma": 90.46}, "sites": [["Fe", "1a", 0, 0, 0], ["Fe", "1a", 0.0266, 0.5494, 0.5495], ["Os", "1a", 0.512, 0.2765, 0.2741], ["Cl", "1a", 0.1513, 0.6387, 0.903], ["Cl", "1a", 0.1939, 0.159, 0.3855], ["Cl", "1a", 0.3489, 0.6247, 0.3908], ["Cl", "1a", 0.3546, 0.1604, 0.9316], ["Cl", "1a", 0.6688, 0.3923, 0.6162], ["Cl", "1a", 0.6754, 0.9283, 0.1583], ["Cl", "1a", 0.8281, 0.3947, 0.1632], ["Cl", "1a", 0.8728, 0.9093, 0.6467]], "relaxed_in": "r²SCAN+U+rVV10 (U = 2.5 eV on Fe)", "starting_structure": "a calculated one from the Alexandria database"}, "ground_state": {"method": "r²SCAN+U+rVV10", "program": "dft", "energy_above_hull_meV_per_atom": 26, "magnetic_order": "ferrimagnetic", "kind_of_order_is_decided_in_this_method": false}, "notes_on_the_results": {"notes": ["By Löwdin's projections, Os's d orbitals hold 6.39 electrons, and dxy + dx²−y² − (dxz + dyz)/2 − dz² is +0.57, with z along the axis of Vzz. These counts move charge from anions to cations, so they compare only between sites with like neighbours, and to about 0.03 electron. A positive imbalance makes Vzz more positive, but uneven p orbitals, which aren't counted, often outweigh it.", "The remaining notes are on the crystal's structure and ground state.", "The crystal's relaxation began in space group C2/m with 11 atoms in the primitive cell, and didn't keep that symmetry.", "The magnetic order is undecided, since the order that was lowest in rougher runs has no final run on this structure.", "The pattern of the opposed spins is in doubt, since the order that was lowest in rougher runs seems to lack a change of structure by which the ground state gained.", "The electrons with a U may settle in several states, and this is the lowest that a search found in this cell.", "The crystal has moments on Os, which has no U, and in our tests on such compounds the gap in r²SCAN+U+rVV10 was typically a third of HSE06's."]}, "run_times": {"this_property": ["r²SCAN+U+rVV10 single point with electric field gradients (22 atoms, 128 k-points, spin-polarised, 800 eV cutoff): 14 min on 16 vCPUs (Intel Xeon).", "r²SCAN+U+rVV10 single point (22 atoms, 128 k-points, spin-polarised): 8.6 min on 16 vCPUs (Intel Xeon).", "Together these used 6.1 vCPU-hours."]}}